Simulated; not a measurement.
{"formula": "Ta2Te3", "space_group": "P2_1/m", "property": "Bader charges", "method": {"name": "r²SCAN+rVV10, with Bader's analysis of the density", "program": "our DFT code", "known_error": "In our tests on over 100 crystals, our DFT code's and VASP's mean charges of an element differed by 0.01 e in the median, and by about 0.3 e at most, in perchlorates, where our DFT code's match a calculation with all the electrons."}, "notes": ["Sites are numbered by element in the order of the structure's list, and are given only where an element's atoms differ by 0.05 e or more.", "A Bader charge is not an oxidation state: in a salt it's usually smaller, and in an alloy it also counts how the atoms share the space.", "Our own script averages the atoms' charges, and gives any maximum of the density on a bond between two like atoms of a non-metal or metalloid to those atoms.", "Electrons between the atoms, as in an electride, count as an atom's unless the density has a maximum there.", "The values leave out spin–orbit coupling."], "caution": "The crystal's structure or ground state is in some doubt; see the notes after the results.", "values": {"mean_charges_e": {"Ta": 1.04, "Te": -0.69}, "charges_of_unlike_sites_e": {"Ta1": 1.08, "Ta2": 1.0, "Te1": -0.67, "Te2": -0.79, "Te3": -0.63}, "mean_basin_volumes_Å3": {"Ta": 16.6, "Te": 32.7}}, "structure": {"cell": {"a": 7.658, "b": 3.578, "c": 10.268, "beta": 111.04}, "sites": [["Ta", "2e", -0.0002, 0.25, 0.3777], ["Ta", "2e", 0.8699, 0.25, 0.0243], ["Te", "2e", 0.2401, 0.25, 0.199], ["Te", "2e", 0.2658, 0.25, 0.8212], ["Te", "2e", 0.7199, 0.25, 0.4851]], "relaxed_in": "r²SCAN+rVV10", "starting_structure": "a calculated one from the Alexandria database"}, "ground_state": {"method": "r²SCAN+rVV10", "program": "our DFT code", "energy_above_hull_meV_per_atom": 60, "magnetic_order": "none"}, "notes_on_the_results": {"notes": ["The remaining notes are on the crystal's structure and ground state.", "The crystal lies 60 meV per atom above another structure of this formula, a measured one (COD 1539830) in space group C2/m."]}, "run_times": {"this_property": ["Our DFT code, r²SCAN+rVV10 single point with Bader charges (10 atoms, 336 k-points): 20 s on 16 vCPUs (AMD EPYC)."]}}